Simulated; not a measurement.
{"material": "amorphous SiO₂/largely crystalline HfO₂ with an oxide layer of 75% Ca and 25% V", "family": "dipole layers between amorphous silica and largely crystalline hafnia", "design": {"dopant": "Ca", "codopant": "V", "share": 25}, "added_cations_1e14_per_cm2": {"Ca": 5.44, "V": 1.81}, "method": "Learned potentials made this structure. NEP89 quenched the two films, and PET-MAD relaxed them, and then, with every mass set to 25 u, melted the middle of the stack at 5000 K, held it at 3200 K for 4.5 ps, cooled it to 1400 K in 9 ps and then to 100 K, and relaxed it. r²SCAN at 500 eV (PAW, Γ point, dipole correction) then relaxed it for up to 12 steps, towards 0.12 eV/Å. Atoms tagged 0 stayed where the potentials put them, and those tagged 2 moved as one body. The undoped stacks' and crystalline oxides' values were calculated beforehand in the DFT code, with the same PAW files. A threshold shift is the vacuum step of a blank, which is the same stack with a layer of HfO₂, less this stack's.", "check_against_measurements": "This method missed its check: for six elements, differences between mean shifts were 0.32 V off, where 0.25 was allowed and predicting no change gives 0.44. That supports a large change's direction, and not its size. The other quantities are unchecked. No measured shift was compared for Ca. No measured shift was compared for V.", "limits": "There is no silicon channel, gate metal or fixed charge, and the layer was put at the interface by hand. The potentials have no explicit long-range electrostatics. PET-MAD's energies favour large dipoles more than r²SCAN's do, so it probably exaggerates differences between layers. The slab's free faces can set its gap. The melt's height is fixed by an assumed volume for each oxide, which the added thickness mostly repeats.", "note": "This is one small glass. Its step scatters from glass to glass by 0.6 to 1.2 V, depending on the layer, so only the mean of many is a prediction. A state's shares are as the DFT code divides it among the atoms, and another division would give other shares.", "zero_of_the_shifts": "The blank only adds HfO₂ to HfO₂, which should shift nothing, yet its vacuum step lies 0.26 ± 0.05 V from that of the stack with no layer, for an unknown cause. So the zero of these shifts is unsure by about that much, and those from the blank were mostly more negative than the measured ones.", "threshold_shift_of_all_cells_V": {"mean": -0.585, "standard_error": 0.078, "cells": 127, "mean_from_the_stack_with_no_layer": -0.326}, "r2SCAN": {"vacuum_step_hafnia_less_silica_eV": -0.833, "slab_gap_eV": 2.357, "highest_filled_state_shares": {"O": 0.94, "Si": 0.02, "Hf": 0.01, "Ca": 0.02, "V": 0.0}, "lowest_empty_state_shares": {"O": 0.25, "Si": 0.01, "Hf": 0.01, "Ca": 0.01, "V": 0.73}, "threshold_shift_V": -0.519, "largest_force_left_eV_per_angstrom": 0.079, "dopants": {"Ca": {"effective_coordination_number": 4.84, "oxygen_bond_angstrom": 2.323, "share_of_its_oxygens_on_Si": 0.52, "share_of_its_oxygens_on_Hf": 0.59}, "V": {"effective_coordination_number": 3.96, "oxygen_bond_angstrom": 1.723, "share_of_its_oxygens_on_Si": 0.22, "share_of_its_oxygens_on_Hf": 0.56}}, "Si_O_Si_bridges": 40, "oxygens_on_one_Si": 15, "O_O_bonds": 0}, "structure_from_the_learned_potentials": {"cell_angstrom": [10.5, 10.5, 29.0], "elements": "O O O O Si O O Si O Si O Si O O O O O Si Si O O Si Si Si O Si O O O Si O O O Si Si O O O Si O Si O O Si O Si O O Si O O O O O Si O O O O O O Si O Si Si O O O Si O O Si O O Hf O O O O O Hf O Hf Hf O O O Hf Hf O Hf Hf O O Hf Hf O O O O O O O O O Hf O O Hf Hf O O O O O O O Hf O O O Hf Hf Hf O Hf Hf O O O Hf O O O Hf O O O Hf O Hf O Hf O O O Ca Ca O O O O O Ca O O O Ca Ca O V V Ca", "tags": "1110101011001110101010100111111101010000011100000000000110011100111100011122121222121121222221111111221212212122121121211121112222122112211121221111111111111111111", "positions_angstrom": [[3.123, 10.214, 15.273], [7.929, 7.656, 10.27], [7.533, 7.49, 16.16], [5.884, 2.443, 5.64], [3.049, 1.641, 11.454], [0.564, 1.267, 5.555], [5.252, 3.39, 10.901], [8.22, 1.629, 8.44], [9.164, 5.985, 9.231], [3.849, 4.249, 10.941], [4.979, 0.571, 7.406], [3.121, 4.092, 7.823], [0.969, 1.185, 14.363], [0.467, 9.516, 9.822], [2.323, 6.928, 13.675], [8.508, 2.124, 5.401], [0.822, 9.244, 13.302], [9.2, 8.319, 6.017], [1.595, 8.954, 8.976], [8.0, 7.351, 5.411], [5.765, 0.958, 9.971], [5.835, 0.018, 8.659], [8.72, 8.222, 15.293], [1.862, 1.843, 8.917], [3.276, 1.653, 5.771], [4.448, 7.832, 9.181], [8.571, 1.938, 9.984], [3.343, 4.659, 9.407], [10.433, 7.074, 11.498], [0.718, 0.306, 13.0], [2.731, 3.218, 11.623], [5.009, 6.896, 10.287], [7.012, 6.582, 7.688], [9.148, 6.502, 10.77], [3.934, 6.487, 6.31], [3.053, 8.644, 9.594], [9.583, 1.3, 7.637], [5.411, 6.386, 5.616], [4.66, 1.943, 6.59], [0.157, 7.94, 5.368], [6.974, 6.236, 6.087], [2.061, 0.559, 12.112], [3.134, 1.47, 9.833], [9.448, 4.407, 12.808], [1.915, 0.639, 7.826], [9.534, 1.0, 6.034], [1.792, 3.168, 7.955], [2.84, 7.321, 5.451], [8.152, 7.243, 8.649], [7.395, 0.229, 8.252], [2.162, 9.77, 5.565], [4.149, 7.168, 7.752], [7.429, 4.682, 5.769], [3.195, 5.057, 6.535], [1.643, 8.293, 5.948], [0.09, 5.214, 13.601], [8.453, 5.446, 11.882], [9.048, 9.944, 5.766], [7.467, 2.858, 7.682], [4.841, 7.438, 13.446], [3.987, 5.358, 12.13], [5.769, 1.856, 11.335], [4.41, 3.12, 7.679], [1.981, 0.748, 6.18], [3.789, 6.194, 13.556], [0.642, 1.888, 9.951], [5.573, 8.981, 8.899], [4.446, 1.2, 12.129], [7.337, 3.072, 6.074], [9.196, 7.953, 7.62], [1.437, 8.235, 7.545], [9.874, 2.003, 10.932], [9.091, 3.541, 18.062], [0.4, 8.698, 19.954], [2.155, 0.61, 23.204], [0.403, 7.009, 23.628], [3.874, 8.834, 19.996], [2.158, 9.857, 21.62], [9.136, 1.006, 18.012], [5.656, 9.864, 21.616], [9.154, 0.611, 23.202], [5.656, 7.337, 21.817], [9.157, 10.039, 19.5], [5.655, 0.614, 23.2], [7.384, 0.72, 19.75], [4.082, 3.405, 19.892], [5.655, 2.087, 21.81], [0.281, 2.249, 18.248], [7.406, 8.451, 22.1], [7.406, 4.568, 23.573], [5.655, 5.863, 23.205], [0.407, 3.196, 22.102], [3.906, 4.568, 23.577], [1.972, 8.817, 17.879], [7.191, 7.674, 18.157], [0.244, 7.255, 13.492], [7.37, 8.749, 19.973], [3.781, 5.908, 19.612], [0.161, 3.183, 16.158], [3.318, 2.343, 15.979], [0.405, 4.566, 23.573], [9.156, 7.332, 21.807], [0.382, 3.509, 19.952], [7.408, 7.011, 23.627], [5.678, 6.287, 17.834], [7.406, 3.201, 22.099], [2.155, 7.329, 21.814], [5.667, 3.688, 17.812], [3.904, 8.449, 22.104], [9.091, 4.816, 19.601], [7.406, 9.818, 23.575], [0.404, 9.816, 23.571], [7.334, 3.468, 19.945], [2.155, 2.079, 21.812], [9.129, 8.532, 18.092], [0.499, 0.766, 19.656], [3.903, 7.009, 23.632], [7.412, 2.148, 18.294], [9.156, 2.082, 21.812], [7.536, 6.034, 19.437], [8.735, 3.476, 13.95], [2.042, 4.965, 19.376], [3.905, 3.2, 22.102], [5.588, 4.949, 19.446], [1.962, 6.102, 17.528], [2.094, 9.968, 19.527], [2.155, 5.86, 23.205], [5.655, 4.615, 21.618], [3.905, 1.759, 23.628], [3.907, 9.818, 23.577], [4.052, 2.385, 18.12], [7.404, 1.761, 23.626], [9.153, 9.86, 21.617], [3.649, 0.785, 19.288], [5.554, 10.185, 19.483], [9.156, 4.609, 21.616], [0.405, 1.758, 23.631], [0.159, 6.035, 19.234], [0.463, 7.58, 17.815], [8.764, 7.546, 13.783], [9.155, 5.862, 23.199], [8.479, 5.099, 16.098], [0.406, 8.446, 22.099], [2.158, 4.608, 21.621], [8.58, 9.795, 15.167], [4.073, 5.262, 14.848], [8.044, 1.102, 14.079], [3.265, 9.103, 13.295], [9.924, 0.901, 12.187], [10.293, 7.658, 15.796], [5.687, 8.95, 17.967], [10.011, 3.43, 11.658], [1.542, 0.861, 17.224], [6.351, 6.814, 11.918], [2.16, 3.425, 18.06], [6.99, 1.763, 12.301], [5.682, 1.151, 17.928], [3.842, 7.551, 18.017], [2.09, 4.516, 15.856], [7.752, 2.432, 16.119], [8.995, 3.585, 15.791], [2.225, 1.033, 15.67], [6.142, 5.305, 15.956]]}, "structure_after_r2SCAN": {"cell_angstrom": [10.5, 10.5, 29.0], "elements": "O O O O Si O O Si O Si O Si O O O O O Si Si O O Si Si Si O Si O O O Si O O O Si Si O O O Si O Si O O Si O Si O O Si O O O O O Si O O O O O O Si O Si Si O O O Si O O Si O O Hf O O O O O Hf O Hf Hf O O O Hf Hf O Hf Hf O O Hf Hf O O O O O O O O O Hf O O Hf Hf O O O O O O O Hf O O O Hf Hf Hf O Hf Hf O O O Hf O O O Hf O O O Hf O Hf O Hf O O O Ca Ca O O O O O Ca O O O Ca Ca O V V Ca", "tags": "1110101011001110101010100111111101010000011100000000000110011100111100011122121222121121222221111111221212212122121121211121112222122112211121221111111111111111111", "positions_angstrom": [[2.681, 10.478, 15.173], [7.927, 7.742, 10.215], [6.896, 7.804, 15.706], [5.884, 2.443, 5.64], [2.913, 1.723, 11.486], [0.564, 1.267, 5.555], [5.043, 3.48, 10.886], [8.22, 1.629, 8.44], [9.129, 5.986, 9.217], [3.65, 4.347, 10.892], [4.979, 0.571, 7.406], [3.121, 4.092, 7.823], [0.444, 1.342, 14.286], [0.555, 9.57, 9.846], [1.989, 7.177, 13.55], [8.508, 2.124, 5.401], [0.538, 9.394, 13.231], [9.2, 8.319, 6.017], [1.635, 8.942, 8.981], [8.0, 7.351, 5.411], [5.676, 0.986, 9.944], [5.835, 0.018, 8.659], [8.167, 8.444, 14.904], [1.862, 1.843, 8.917], [3.276, 1.653, 5.771], [4.485, 7.807, 9.191], [8.513, 2.09, 9.937], [3.255, 4.74, 9.344], [10.347, 7.138, 11.442], [0.433, 0.443, 12.919], [2.562, 3.288, 11.584], [5.094, 6.913, 10.312], [7.012, 6.582, 7.688], [9.068, 6.553, 10.726], [3.934, 6.487, 6.31], [3.083, 8.612, 9.602], [9.583, 1.3, 7.637], [5.411, 6.386, 5.616], [4.66, 1.943, 6.59], [0.157, 7.94, 5.368], [6.974, 6.236, 6.087], [1.889, 0.728, 12.225], [3.071, 1.454, 9.886], [9.292, 4.526, 12.716], [1.915, 0.639, 7.826], [9.534, 1.0, 6.034], [1.792, 3.168, 7.955], [2.84, 7.321, 5.451], [8.152, 7.243, 8.649], [7.395, 0.229, 8.252], [2.162, 9.77, 5.565], [4.149, 7.168, 7.752], [7.429, 4.682, 5.769], [3.195, 5.057, 6.535], [1.643, 8.293, 5.948], [-0.154, 5.379, 13.607], [8.323, 5.532, 11.794], [9.048, 9.944, 5.766], [7.467, 2.858, 7.682], [4.534, 7.542, 13.314], [3.519, 5.559, 11.936], [5.604, 1.952, 11.259], [4.41, 3.12, 7.679], [1.981, 0.748, 6.18], [3.412, 6.36, 13.356], [0.605, 1.968, 9.91], [5.581, 8.983, 8.893], [4.324, 1.272, 12.122], [7.337, 3.072, 6.074], [9.196, 7.953, 7.62], [1.437, 8.235, 7.545], [9.822, 2.162, 10.852], [8.364, 4.008, 17.627], [-0.33, 9.156, 19.499], [1.386, 1.113, 22.764], [-0.366, 7.512, 23.189], [3.124, 9.294, 19.531], [1.39, 10.36, 21.18], [8.408, 1.474, 17.564], [4.887, 10.367, 21.177], [8.385, 1.114, 22.762], [4.886, 7.84, 21.378], [8.408, 10.5, 19.051], [4.886, 1.117, 22.761], [6.656, 1.183, 19.33], [3.267, 3.946, 19.49], [4.886, 2.59, 21.371], [-0.413, 2.684, 17.906], [6.637, 8.954, 21.66], [6.637, 5.072, 23.134], [4.886, 6.366, 22.765], [-0.362, 3.7, 21.662], [3.138, 5.071, 23.137], [1.246, 9.242, 17.46], [6.453, 8.133, 17.674], [-0.078, 7.461, 13.411], [6.597, 9.208, 19.511], [3.07, 6.421, 19.181], [-0.464, 3.434, 15.884], [2.718, 2.666, 15.629], [-0.364, 5.07, 23.134], [8.387, 7.835, 21.368], [-0.373, 3.967, 19.526], [6.639, 7.514, 23.187], [4.964, 6.717, 17.372], [6.637, 3.704, 21.66], [1.386, 7.832, 21.374], [4.916, 4.105, 17.471], [3.135, 8.952, 21.664], [8.355, 5.293, 19.184], [6.637, 10.322, 23.135], [-0.365, 10.319, 23.131], [6.603, 3.955, 19.521], [1.386, 2.583, 21.373], [8.399, 8.981, 17.646], [-0.285, 1.201, 19.285], [3.134, 7.512, 23.192], [6.649, 2.61, 17.904], [8.388, 2.586, 21.373], [6.821, 6.509, 18.962], [8.424, 3.641, 13.741], [1.364, 5.414, 18.97], [3.136, 3.703, 21.662], [4.847, 5.445, 19.028], [1.233, 6.518, 17.153], [1.382, 10.458, 19.07], [1.386, 6.363, 22.766], [4.886, 5.118, 21.179], [3.136, 2.263, 23.188], [3.138, 10.321, 23.138], [3.295, 2.802, 17.798], [6.635, 2.264, 23.186], [8.384, 10.363, 21.177], [2.988, 1.274, 19.06], [4.827, 10.608, 19.048], [8.387, 5.112, 21.176], [-0.364, 2.261, 23.192], [-0.556, 6.481, 18.906], [-0.247, 8.005, 17.529], [8.333, 7.764, 13.395], [8.386, 6.366, 22.76], [7.994, 5.549, 15.569], [-0.363, 8.949, 21.66], [1.389, 5.112, 21.181], [8.095, 10.01, 14.777], [3.562, 5.377, 14.617], [7.713, 1.431, 14.023], [3.01, 9.28, 13.238], [9.732, 1.005, 12.01], [9.692, 7.9, 15.476], [4.955, 9.401, 17.479], [9.993, 3.571, 11.618], [1.116, 1.285, 17.145], [6.388, 7.259, 12.023], [1.451, 3.873, 17.658], [6.865, 1.93, 12.156], [4.934, 1.586, 17.534], [3.115, 7.989, 17.533], [1.432, 4.85, 15.466], [6.936, 3.015, 15.758], [8.386, 3.979, 15.574], [1.736, 1.277, 15.519], [5.555, 5.494, 15.644]]}, "run_times": ["melt and quench of 2 cells with the learned potential PET-MAD, 64 runs (163 atoms): 2,409 to 5,309 s each on 4 vCPUs (AMD EPYC, Intel Xeon).", "r²SCAN relaxation, 127 runs (163 atoms): 123 to 1,104 s each on 16 vCPUs (AMD EPYC, Intel Xeon).", "HSE06 single point, 4 runs (163 atoms): 705 to 958 s each on 16 vCPUs (AMD EPYC, Intel Xeon)."]}